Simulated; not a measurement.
{"step": "CH3OH* → CH3O* + H*", "covered_by": "N(CH3)2*, 4 in the cell, or 3.6 a nm²", "face": "Mo(321)", "about": "Part of a network of reactions for the thermal atomic layer deposition of Mo on itself. The slab was cut from the crystal at rev-vdW-DF2's lattice (a = 3.149 Å), and is 8.2 Å thick, with its lowest 45% of atoms held. It has narrow (110) terraces, between close-packed steps. In rev-vdW-DF2's tests of this slab with Cl, CO and an adatom, a finer k-mesh than the energies' moved an energy of adsorption by up to 0.02 eV (0.9%), a wider cell (where the site was the same) by 0.010 eV (0.5%), and more held layers by 0.007 eV (0.4%), where the percentages are of those energies' mean size.", "method": "Plane-wave PAW DFT in our DFT code. rev-vdW-DF2 made the structures and vibrations, from starts that learned potentials proposed, and r²SCAN+rVV10, optB88-vdW and RPBE are single points on those structures. optB88-vdW is close kin to rev-vdW-DF2, so their agreement shows little. RPBE has no dispersion, so it binds large fragments too weakly, to the slab and to each other. A star marks what is adsorbed. Energies are electronic, with no zero-point energy unless they say so. PET-MAD ran with D3 dispersion. The slab is Mo66, with its lowest 30 atoms held, in a cell of 1.11 nm² by 25 Å, with a dipole correction. Its k-mesh is 2×2 shifted for structures and 3×3 for energies, which are extrapolated from a Gaussian smearing of 0.2 eV. Each energy had a search for lower electronic states. rev-vdW-DF2's also tested for a magnet, and the other methods have spin only where it found one. In a bond or a structure the slab's atoms are marked (s) and the layer's (l), and z is from the slab's highest atom under the layer alone. Atoms count as bonded within 1.22 times the sum of their covalent radii plus 0.1 Å, and hollows of different stacking aren't told apart. Wavenumbers are with the slab held still, so by the reduced mass the stretch of a bond to one of its atoms is too low, by up to about half where that atom is much the lighter. The layer is held still too, so the stretch of a heavy atom's bond to one of its light atoms can be several times too low. The layer's copies are spectators, and whatever the equation names is added to them. Every structure has that same count, which stay whole on the slab but are arranged anew, and its energy is taken against the layer alone, as its own search arranged it, which needn't be the lowest way. What is added can squeeze the spectators into the rest of a small cell, which can cost more than on a wide face at this coverage. Only a metal atom that is added, bare or in a complex, may bond to spectators, and not if one of its ligands is their like. Any other bond to one counts as another species, and so as another step. Whether such a layer would form, or last at a process's temperature, isn't tested here. Each reactant and product is at its lowest found, in a cell of its own with the whole layer.", "the_layer_alone_in_rev-vdW-DF2": {"copies_by_their_bonds": {"N to 2 Mo": 4}}, "search": "The learned potential PET-MAD began 18 scans and 40 guesses with the bonds half made, tried tops in 64 further arrangements of the spectators, and refined the lowest. DFT tried 3 of its lowest paths, and a lower one may exist. Moves between sites, of the spectators too, are taken to be faster than the step.", "known_errors": ["Against 15 barriers of small molecules on Ru, Rh, Ir and NiAl, derived from measurements (three are those of functionals that match molecular beams, one of them RPBE), the mean absolute error was 0.41 eV (46% of the mean size) in rev-vdW-DF2, 0.50 (55%) in r²SCAN+rVV10, 0.35 (39%) in optB88-vdW and 0.16 (18%) in RPBE. On average rev-vdW-DF2 put the 7 from the gas 0.56 eV (77%) too low, the 5 splittings on the surface 0.29 eV (31%) too low and the 3 recombinations 0.28 eV (22%) too high. In rev-vdW-DF2, 29 differences between them of over 0.2 eV (0.87 on average) were 58% off, and 86% had the right sign. So rev-vdW-DF2 missed our pass mark (0.2 eV and 25%, with differences under 50% off and 85% right in sign). RPBE met it. Trends between faces are barely tested. No measured case had a halogen, a precursor or a large ligand, or was on Mo or a silicide.", "That check is of clean faces. Among spectators only two values were checked, water's binding among O on Ru and CO's barrier to burning among O on Rh (with 0.44 of a layer, against the measured 0.5), and the mean absolute error was 0.18 eV (20% of the mean size) in rev-vdW-DF2, 0.33 (37%) in r²SCAN+rVV10, 0.18 (21%) in optB88-vdW and 0.27 (30%) in RPBE. These are too few for a pass.", "A lower arrangement may exist. A fragment that is no step's reactant has seldom had such a start.", "Of 161 random states and tops on covered faces, a search twice as long from another seed found one lower by over 0.1 eV for 29 (18%), by 1.12 eV at most, and only a higher one for 25. It found one for 1 of the 2 that had none.", "In 14 random cases with no spin in the narrower cells, VASP's r²SCAN+rVV10 gave the saddles' heights over their two ends within 0.008 eV of this program's on average (1.0% of their mean size), and 0.04 eV at worst."], "outcome": "The top is a saddle that was converged on DFT's forces, with a negative curvature along its mode. DFT relaxations from its two sides gave the structures before and after it. Those could stop at 0.05 eV/Å, so either may be a shelf and no true minimum.", "top_above_the_reactants_eV": {"covered": {"rev-vdW-DF2": 0.2, "r²SCAN+rVV10": 0.19, "optB88-vdW": 0.25, "RPBE": 0.32, "range": "0.13 eV, 54% of their mean size (0.06 eV without RPBE)"}, "clean": {"rev-vdW-DF2": 0.3, "r²SCAN+rVV10": 0.37, "optB88-vdW": 0.32, "RPBE": 0.43}}, "top_above_the_free_molecule_eV": {"covered": {"rev-vdW-DF2": -0.16, "r²SCAN+rVV10": -0.31, "optB88-vdW": -0.18, "RPBE": 0.99, "range": "1.30 eV, 317% of their mean size (0.15 eV without RPBE)", "signs": "differ, but only by RPBE's"}, "clean": {"rev-vdW-DF2": -0.74, "r²SCAN+rVV10": -0.83, "optB88-vdW": -0.73, "RPBE": -0.03}}, "top_above_the_products_eV": {"covered": {"rev-vdW-DF2": 2.03, "r²SCAN+rVV10": 2.25, "optB88-vdW": 2.07, "RPBE": 1.97, "range": "0.28 eV, 13% of their mean size (0.22 eV without RPBE)"}, "clean": {"rev-vdW-DF2": 2.03, "r²SCAN+rVV10": 2.23, "optB88-vdW": 2.09, "RPBE": 2.12}}, "reaction_energy_eV": {"covered": {"rev-vdW-DF2": -1.82, "r²SCAN+rVV10": -2.06, "optB88-vdW": -1.82, "RPBE": -1.65, "range": "0.41 eV, 22% of their mean size (0.24 eV without RPBE)", "signs": "agree"}, "clean": {"rev-vdW-DF2": -1.73, "r²SCAN+rVV10": -1.87, "optB88-vdW": -1.78, "RPBE": -1.7}}, "rise_of_the_top_from_the_clean_face_eV": {"rev-vdW-DF2": 0.58, "r²SCAN+rVV10": 0.52, "optB88-vdW": 0.55, "RPBE": 1.01, "range": "0.49 eV, 74% of their mean size (0.06 eV without RPBE)", "signs": "agree"}, "rates": {"about": "By transition-state theory, at kT/h over the highest in free energy of the top and the two sides, with no tunnelling, diffusion or count of equivalent paths. Where two fragments meet, a constant is per site, and is to be multiplied by both coverages. The adsorbate's atoms vibrate harmonically on a rigid slab, with imaginary modes and those under 50 cm⁻¹ raised to that, which understates the entropy of what is loosely bound. They leave out the layer's own vibrations and the entropy of its arrangements.", "°C": [200, 300, 400], "forward": {"rev-vdW-DF2_zero_point_change_to_the_top_eV": -0.16, "rev-vdW-DF2_prefactor_over_the_top_at_300_°C_per_s": "4.3e+12", "log10_rate_constant_per_s": {"rev-vdW-DF2": [12.1, 12.2, 12.3], "r²SCAN+rVV10": [12.2, 12.3, 12.4], "optB88-vdW": [11.6, 11.8, 12.0], "RPBE": [10.9, 11.2, 11.5], "range": [1.3, 1.1, 0.9], "range_without_RPBE": [0.6, 0.5, 0.4]}}, "backward": {"rev-vdW-DF2_zero_point_change_to_the_top_eV": -0.07, "rev-vdW-DF2_prefactor_over_the_top_at_300_°C_per_s": "1.7e+13", "log10_rate_constant_per_s": {"rev-vdW-DF2": [-7.7, -4.0, -1.4], "r²SCAN+rVV10": [-10.1, -6.0, -3.1], "optB88-vdW": [-8.2, -4.4, -1.7], "RPBE": [-7.1, -3.5, -0.9], "range": [3.0, 2.5, 2.2], "range_without_RPBE": [2.4, 2.0, 1.7]}}, "from_the_gas": {"about": "Of an ideal gas that is trapped at every collision, and then either leaves or takes this step, on 15 sites a nm². It assumes a free way to where the path begins, which may be a ready hole in the layer, so the real chance may be orders of magnitude lower.", "collisions_per_site_and_s_at_10_Pa": [14000.0, 13000.0, 12000.0], "log10_chance_per_collision_if_the_way_in_is_free": {"rev-vdW-DF2": [-1.6, -2.0, -2.2], "r²SCAN+rVV10": [-0.3, -0.7, -1.1], "optB88-vdW": [-1.4, -1.8, -2.1], "RPBE": [-13.8, -12.0, -10.8], "range": [13.5, 11.3, 9.7], "range_without_RPBE": [1.3, 1.3, 1.1]}}}, "in_rev-vdW-DF2": {"apart": {"CH3OH*": "O to 1 Mo", "CH3O*": "O to 2 Mo", "H*": "H to 2 Mo"}, "along_the_path": {"before": {"eV_against_the_top_on_the_structures_mesh": -0.06, "parting_O5–H6_Å": 1.01, "bonded": "O to 2 Mo"}, "top": {"eV_against_the_top_on_the_structures_mesh": 0.0, "parting_O5–H6_Å": 1.16, "bonded": "O to 2 Mo"}, "after": {"eV_against_the_top_on_the_structures_mesh": -1.78, "parting_O5–H6_Å": 2.9, "bonded": "O to 3 Mo; H to 2 Mo"}}, "at_the_top": {"bonds_to_the_slab_Å": {"O5–Mo(s)": [2.28, 2.37]}, "own_bonds_Å": {"C1–H2": 1.1, "C1–H3": 1.1, "C1–H4": 1.1, "C1–O5": 1.44, "O5–H6": 1.16}, "bader_charge_e": -0.37, "bader_charges_e": {"C1": 0.44, "H2": 0.03, "H3": 0.01, "H4": 0.01, "O5": -1.11, "H6": 0.23}, "work_function_eV": {"the_layer_alone": 3.26, "with_it": 3.15}, "wavenumbers_cm-1": "957i 139 153 203 261 282 318 738 954 1108 1128 1302 1397 1422 1432 2909 2990 3005", "to_the_nearest_spectators_Å": ["H3–H(l) 2.16", "H2–H(l) 2.29", "H2–H(l) 2.37"], "structure_Å": "C1 0.00 0.00 2.00; H2 -0.70 -0.75 1.61; H3 0.71 -0.46 2.70; H4 -0.55 0.81 2.50; O5 0.71 0.55 0.88; H6 0.94 1.69 0.90; Mo(s) -0.22 1.65 -1.01; Mo(s) 1.77 -0.28 -0.96; H(l) 2.78 0.03 2.29; H(l) -2.56 -0.80 2.95; H(l) -0.39 -2.70 2.92"}}, "notes": ["In RPBE the reactant lies above the free molecule at this structure, so barriers and rates from that state mean little there."], "doubts": ["The barrier to getting through the layer from the gas has no estimate here, and may be what limits this step."], "run_times": ["a search for a fragment's layers with the learned potential PET-MAD (156 atoms): 4,475 s on 16 vCPUs (AMD EPYC).", "anneals by molecular dynamics, and relaxations with a learned potential, and not DFT (102 atoms): 119 s on one shared H100.", "relaxations with a learned potential, and not DFT (102 atoms): 2 s on one shared H100.", "rev-vdW-DF2 relaxation of a slab in our DFT code, 4 runs (102 atoms): 130 to 244 s each on 16 vCPUs (AMD EPYC, Intel Xeon).", "rev-vdW-DF2 single point on a slab in our DFT code, with a search for lower electronic states, 3 runs (102 to 108 atoms): 28 to 1,002 s each on 16 vCPUs (AMD EPYC, Intel Xeon).", "a search for a fragment's poses with the learned potential PET-MAD (72 atoms): 202 s on 16 vCPUs (Intel Xeon).", "a search for a step's saddles with the learned potential PET-MAD, 2 runs (72 to 108 atoms): 1,815 to 2,734 s each on 16 vCPUs (Intel Xeon).", "a search for a fragment's poses among spectators with the learned potential PET-MAD (108 atoms): 658 s on 16 vCPUs (Intel Xeon).", "rev-vdW-DF2 search for a saddle and its ends in our DFT code, with the learned potential PET-MAD choosing the steps (108 atoms): 2,111 s on 16 vCPUs (Intel Xeon).", "r²SCAN+rVV10 single point on a slab in our DFT code, with a search for lower electronic states, 2 runs (102 to 108 atoms): 228 to 382 s each on 16 vCPUs (AMD EPYC, Intel Xeon).", "optB88-vdW single point on a slab in our DFT code, with a search for lower electronic states, 2 runs (102 to 108 atoms): 95 to 211 s each on 16 vCPUs (AMD EPYC, Intel Xeon).", "RPBE single point on a slab in our DFT code, with a search for lower electronic states, 2 runs (102 to 108 atoms): 81 to 85 s each on 16 vCPUs (AMD EPYC, Intel Xeon).", "rev-vdW-DF2 force constants of an adsorbate by finite differences in our DFT code (108 atoms): 574 s on 16 vCPUs (AMD EPYC)."]}